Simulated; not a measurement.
{"formula": "Li2CoSiO4", "space_group": "Pna2_1", "property": "Bader charges", "method": {"name": "r²SCAN+U (U = 2.3 eV on Co), with Bader's analysis of the density", "program": "our DFT code", "known_error": "In our tests on over 100 crystals, our DFT code's and VASP's mean charges of an element differed by 0.01 e in the median, and by about 0.3 e at most, in perchlorates, where our DFT code's match a calculation with all the electrons."}, "notes": ["A Bader charge is not an oxidation state: in a salt it's usually smaller, and in an alloy it also counts how the atoms share the space.", "Our own script averages the atoms' charges, and gives any maximum of the density on a bond between two like atoms of a non-metal or metalloid to those atoms.", "The remaining notes are on the crystal's structure and ground state.", "In our tests on oxides, the gap in r²SCAN with a U missed measured ones by 0.5 eV on average, and was about as often too wide as too narrow.", "r²SCAN+U can choose the wrong magnetic order, or give one to a crystal that really has none."], "values": {"mean_charges_e": {"Li": 0.9, "Co": 1.35, "Si": 3.3, "O": -1.61}, "mean_basin_volumes_Å3": {"Li": 3.0, "Co": 11.1, "Si": 2.8, "O": 15.5}}, "structure": {"cell": {"a": 10.677, "b": 6.233, "c": 4.934}, "sites": [["Li", "4a", 0.0784, 0.243, 0], ["Li", "4a", 0.1621, 1.0006, 0.4997], ["Co", "4a", 0.1648, 0.4937, 0.4971], ["Si", "4a", 0.0861, 0.7502, 0.9927], ["O", "4a", 0.0588, 0.2469, 0.601], ["O", "4a", 0.0889, 0.7503, 0.6612], ["O", "4a", 0.1584, 0.5318, 0.0952], ["O", "4a", 0.1576, 0.9656, 0.1036]], "relaxed_in": "r²SCAN+U (U = 2.3 eV on Co)", "starting_structure": "a calculated one from the Materials Project"}, "ground_state": {"method": "r²SCAN+U", "program": "our DFT code", "energy_above_hull_meV_per_atom": 0, "magnetic_order": "antiferromagnetic"}, "run_times": {"this_property": ["Our DFT code, r²SCAN+U single point with Bader charges (64 atoms, 60 k-points, spin-polarised): 3.6 min on 16 vCPUs (AMD EPYC)."]}}